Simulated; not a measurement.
{"formula": "Cs3TlF6", "space_group": "I4/mmm", "property": "lattice thermal conductivity", "of": {"temperature_K": 300}, "method": {"name": "harmonic phonons by finite displacements in r²SCAN", "program": "Our DFT code for the forces and phonopy 4.13 for the interpolation, with our own scripts for the force constants and sums", "known_error": "In our tests of r²SCAN, 11 of 136 crystals with a measured structure had an imaginary mode, and in 7 crystals whose lowest mode was at 20i to 73i cm⁻¹, VASP's lay within 9 cm⁻¹ of it."}, "notes": ["The vibrations are calculated without spin–orbit coupling, which can shift them with such heavy atoms.", "The remaining notes are on the crystal's structure and ground state.", "A real form can lie above another if it is made at high pressure or temperature. DFT can also misrank two forms, as r²SCAN puts rutile above anatase, and hcp Co above bcc.", "The gap of a halide in r²SCAN is typically 25 to 35% too narrow, by our tests."], "caution": "Some of these results are doubtful; see the notes after them.", "structure": {"cell": {"a": 6.884, "c": 10.311}, "sites": [["Cs", "2a", 0, 0, 0], ["Cs", "4d", 0, 0.5, 0.25], ["Tl", "2b", 0, 0, 0.5], ["F", "4e", 0, 0, 0.2795], ["F", "8j", 0.1905, 0.5, 0]], "relaxed_in": "r²SCAN", "starting_structure": "a calculated one from the Materials Project"}, "values": {"conductivity_W_per_m_K": null}, "ground_state": {"method": "r²SCAN", "program": "our DFT code", "energy_above_hull_meV_per_atom": 66, "magnetic_order": "none"}, "notes_on_the_results": {"notes": ["No conductivity was calculated, since the Boltzmann equation needs every phonon to be real.", "There are imaginary modes at 4 of the 4 wavevectors that were calculated. The lowest calculated mode is 112i cm⁻¹ at Γ. It has 100% of its kinetic energy on F, and moves the atoms mostly perpendicular to c. F moves furthest. So the crystal would distort at 0 K, unless zero-point motion prevents it. Heat can make such a structure stable, which harmonic phonons can't show.", "The remaining notes are on the crystal's structure and ground state.", "The crystal lies 66 meV per atom above another structure of this formula, one from OQMD in space group P2_1/c."]}, "run_times": {"this_property": ["Our DFT code, r²SCAN single point, 11 runs (10 atoms, 4×4×4 k-mesh): 5 to 16 s each on 4 vCPUs (AMD EPYC), summing to 2.2 min.", "Our DFT code, r²SCAN single point, 20 runs (20 atoms, 32 k-points): 7 to 13 s each on 16 vCPUs (AMD EPYC), summing to 3.5 min.", "Our DFT code, r²SCAN DFPT permittivity and Born charges with their ground state (10 atoms, 75 k-points, further k-points of its own for the field's response): 12 s on 16 vCPUs (AMD EPYC).", "phonopy, phonon spectrum and thermal properties from given force constants (10 atoms): 3 s on 4 vCPUs (AMD EPYC).", "phonopy, phonon density of states from given force constants (10 atoms): 2 s on 4 vCPUs (AMD EPYC).", "Together these used 67 vCPU-minutes."]}}